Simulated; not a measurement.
{"formula": "NiAlW2O8", "space_group": "P1", "property": "band gap", "method": {"name": "HSE06, without phonons or spin–orbit coupling", "program": "dft", "known_error": "In our tests on 44 magnetic insulators of 3d metals, HSE06 missed the measured gap, mostly an edge of absorption, by 0.7 eV on average, and was usually too wide."}, "notes": ["Those differ slightly, which adds to the error of any difference between the runs, and can by itself fail a check.", "Whether the gap is direct is judged in the zone of the magnetic cell, which is twice as large as the crystal's primitive cell and folds its bands.", "Spin–orbit coupling, which is left out, may change this gap.", "An atomic sphere holds only a third to three quarters of a 4d or 5d ion's spin.", "The remaining notes are on the crystal's structure and ground state.", "The gap in r²SCAN+U may be too narrow, but a U on Mo or W can also open a gap in a crystal that is really a metal.", "The magnetic orders were compared without spin–orbit coupling, which is strong on W, and can change which is lowest.", "r²SCAN+U can choose the wrong magnetic order, or give one to a crystal that really has none."], "caution": "Some of these results are doubtful; see the notes after them.", "structure": {"cell": {"a": 4.973, "b": 5.528, "c": 9.017, "alpha": 90.27, "beta": 90.61, "gamma": 90.8}, "sites": [["Ni", "1a", 0, 0, 0], ["Ni", "1a", 0.4987, 0.2886, 0.5006], ["Al", "1a", 0.001, 0.9857, 0.5008], ["Al", "1a", 0.4979, 0.3006, 0.0016], ["W", "1a", 0.0055, 0.4792, 0.7511], ["W", "1a", 0.5061, 0.8215, 0.7479], ["W", "1a", 0.5122, 0.8234, 0.2457], ["W", "1a", 0.9971, 0.4794, 0.2527], ["O", "1a", 0.14, 0.2571, 0.3775], ["O", "1a", 0.1542, 0.7675, 0.3598], ["O", "1a", 0.1593, 0.7628, 0.8564], ["O", "1a", 0.1753, 0.2831, 0.8839], ["O", "1a", 0.3181, 0.0172, 0.6082], ["O", "1a", 0.319, 0.5319, 0.6371], ["O", "1a", 0.3287, 0.5303, 0.1355], ["O", "1a", 0.3502, 0.0456, 0.1134], ["O", "1a", 0.6383, 0.0402, 0.881], ["O", "1a", 0.6739, 0.5231, 0.8617], ["O", "1a", 0.6765, 0.0114, 0.3879], ["O", "1a", 0.6838, 0.5276, 0.3601], ["O", "1a", 0.824, 0.2871, 0.1126], ["O", "1a", 0.8262, 0.7621, 0.1309], ["O", "1a", 0.8306, 0.7609, 0.6277], ["O", "1a", 0.8577, 0.258, 0.6189]], "relaxed_in": "r²SCAN+U (U = 2.4 eV on Ni and 3 eV on W)", "starting_structure": "a calculated one from the Materials Project"}, "values": {"band_gap_eV": 1.3, "gap_type": "indirect, but nearly direct", "least_direct_gap_eV": 1.33, "band_gap_with_spin_orbit_eV": null, "sizes_of_the_largest_moments_within_atomic_spheres_μB": {"Ni": 1.67, "W": 0.36}}, "ground_state": {"method": "r²SCAN+U", "program": "dft", "energy_above_hull_meV_per_atom": 48, "band_gap_eV": 1.41, "band_gap_with_spin_orbit_eV": 1.3, "magnetic_order": "antiferromagnetic"}, "notes_on_the_results": {"notes": ["HSE06 can hold up moments and open a false gap in a compound of a 4d or 5d metal that is really a metal, as many ruthenates and molybdates are.", "HSE06 with spin–orbit coupling isn't set up here for magnets. The change that the coupling makes in r²SCAN+U would leave a gap of 1.19 eV, but what it does to this partly filled shell there needn't hold in HSE06.", "The remaining notes are on the crystal's structure and ground state.", "The ground state's band edges weren't searched for again with spin–orbit coupling, so its gap with that may be too wide."]}, "run_times": {"this_property": ["HSE06 single point with band energies (48 atoms, 20 k-points, bands at 7 k-points, spin-polarised): 3.7 min on 32 vCPUs (AMD EPYC).", "PBEsol+U single point, 2 runs (48 atoms, 8 k-points, spin-polarised): 35 to 49 s each on 4 vCPUs (AMD EPYC).", "PBEsol+U search for the lowest filling of the orbitals (48 atoms, 8 k-points, spin-polarised, light settings): 1.7 min on 16 vCPUs (AMD EPYC).", "HSE06 single point with band energies (48 atoms, 20 k-points, bands at 7 k-points, spin-polarised): 20 min on 32 vCPUs (AMD EPYC).", "Together these used 13 vCPU-hours."]}}